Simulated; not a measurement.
{"formula": "MnInF4", "space_group": "P-1", "property": "relaxed structure and formation energy", "method": {"name": "r²SCAN+U (U = 1.7 eV on Mn)", "program": "dft", "known_error": "On oxides and halides with a U in our tests, it missed measured formation enthalpies by 0.03 eV per atom and volumes by 1% on average. Its competing phases and elements may have used any of our builds. Put on one zero, their energies agreed within 0.13 meV per atom in nine of ten, but about one magnetic run in fifty ended in another state."}, "notes": ["A learned potential took the relaxation's first steps, and DFT finished it. No distortion of lower symmetry was looked for, except any that an order of spins or orbitals brings, so the crystal may be unstable against one.", "The hull is built from a list of measured and predicted phases of these elements, in the same method. Most of those were relaxed by a learned potential and then loosely by DFT, which in a few left the potential's cell as it was.", "The energies of the metals with a U, and of O₂, F₂ and Cl₂, each have a shift that is fitted to measured formation enthalpies.", "In our tests on fluorides of Cr and Co, the method favoured the metal's higher valence by about 0.2 eV per metal atom, which bears on the energy above the hull.", "A label such as Mn1 counts that element's sites, in the structure's order.", "The formation energy is relative to Mn's fitted energy, tetragonal In and F₂'s fitted energy.", "Its gap is called direct or indirect in the zone of the magnetic cell, which is twice as large as the crystal's primitive cell and folds its bands.", "In our tests on five chlorides and bromides, the gap in r²SCAN with a U was up to 1.5 eV too narrow. We have tested no fluoride, whose gap may be several eV too narrow.", "r²SCAN+U can choose the wrong magnetic order, or give one to a crystal that really has none."], "values": {"formation_energy_eV_per_atom": -2.679, "energy_above_hull_meV_per_atom": 54, "band_gap_eV": 2.4, "gap_is_direct": false, "least_direct_gap_eV": 2.45, "density_g_per_cm3": 5.35, "volume_Å3_per_atom": 12.71, "magnetic_order": "antiferromagnetic", "kind_of_order_is_decided_in_this_method": true, "net_moment_μB_per_formula_unit": 0.0, "dimensions_of_bonding": 3, "is_polar": false, "nearest_neighbours_Å": {"Mn–F": 2.06, "In–F": 2.14}, "neighbours": {"Mn1": "6 F (2 at 2.06, 2 at 2.10 and 2 at 2.15 Å) [MnF₆ octahedron, angles 84 to 96°]", "Mn2": "8 F at 2.09 to 2.51 Å [distorted MnF₈ cube]", "In": "6 F at 2.14 to 2.50 Å and 1 In at 2.85 Å", "F1": "2 Mn at 2.15 and 2.51 Å and 2 In at 2.23 and 2.35 Å", "F2": "2 Mn at 2.09 and 2.10 Å (137° apart) and 1 In at 2.50 Å", "F3": "2 Mn at 2.06 and 2.20 Å and 1 In at 2.24 Å", "F4": "2 In at 2.14 and 2.37 Å and 1 Mn at 2.45 Å"}, "shortest_distances_of_other_pairs_Å": {"Mn–Mn": 3.31, "Mn–In": 3.65}, "lowest_mixture_of_other_formulas": [{"formula": "InF2", "space_group": "C2/c", "share_of_atoms": 0.5, "formation_energy_eV_per_atom": -2.512, "structure_is_from": "Alexandria"}, {"formula": "MnF2", "space_group": "P4_2/mnm", "share_of_atoms": 0.5, "formation_energy_eV_per_atom": -2.953, "structure_is_from": "the Materials Project"}], "energy_above_that_mixture_meV_per_atom": 54}, "structure": {"cell": {"a": 5.142, "b": 5.072, "c": 6.855, "alpha": 106.76, "beta": 111.11, "gamma": 99.29}, "sites": [["Mn", "1a", 0, 0, 0], ["Mn", "1e", 0.5, 0.5, 0], ["In", "2i", 0.1961, 0.7278, 0.4948], ["F", "2i", 0.0655, 0.0718, 0.7251], ["F", "2i", 0.1213, 0.6256, 0.8991], ["F", "2i", 0.4318, 0.2396, 0.1935], ["F", "2i", 0.4955, 0.7914, 0.3511]], "relaxed_in": "r²SCAN+U (U = 1.7 eV on Mn)", "before_relaxation": {"source": "a calculated one from the Alexandria database", "space_group": "P-1", "cell": {"a": 5.109, "b": 5.299, "c": 6.765, "alpha": 107.48, "beta": 110.29, "gamma": 94.08}, "sites": [["Mn", "1a", 0, 0, 0], ["Mn", "1e", 0.5, 0.5, 0], ["In", "2i", 0.1874, 0.7056, 0.4956], ["F", "2i", 0.0639, 0.0668, 0.7181], ["F", "2i", 0.1139, 0.6221, 0.8945], ["F", "2i", 0.4304, 0.2134, 0.1807], ["F", "2i", 0.4845, 0.7488, 0.3509]]}}, "notes_on_the_results": {"notes": ["Through its 6 F, Mn1 shares edges with 2 Mn, and corners with 2 Mn (Mn–F–Mn 137°) and 8 In. Through its 8 F, Mn2 shares edges with 2 Mn and 4 In, and corners with 2 Mn and 4 In. Through its 6 F, In shares edges with 2 Mn and 2 In, and corners with 6 Mn.", "Another structure of this formula, one built by analogy with a form of TlMnF₄, in space group C2/c, lies 175 meV per atom above the crystal.", "Occupations of the d shells' natural orbitals, out of 1 for each spin, with U = 1.7 eV on Mn: Mn1, majority 1.00 × 3, 0.99 × 2 and minority 0.08, 0.07, 0.03, 0.02 × 2; Mn2, majority 1.00 × 3, 0.99 × 2 and minority 0.07, 0.04, 0.03, 0.02 × 2."]}, "run_times": {"relaxation_and_ground_state": ["The learned potential PET-OMat, first guess at the structure, which DFT may not use (12 atoms): 11 s on 4 vCPUs (AMD EPYC).", "r²SCAN+U single point, 6 runs (12 atoms, spin-polarised): from 8 s (45 k-points, light settings) to 20 s (72 k-points) on 4 vCPUs (AMD EPYC), summing to 72 s.", "r²SCAN+U single point, 20 runs (spin-polarised): from 5 s (24 atoms, 24 k-points, light settings) to 29 s (24 atoms, 162 k-points) on 16 vCPUs (AMD EPYC), summing to 3.4 min.", "r²SCAN+U relaxation, 4 runs (12 atoms, 72 k-points, spin-polarised): from 7 s (2 steps) to 24 s (11 steps) on 16 vCPUs (AMD EPYC), summing to 60 s.", "r²SCAN+U single point with band energies, 2 runs (24 atoms, 162 k-points, spin-polarised): 25 s (bands at 32 k-points) and 47 s (bands at 131 k-points) on 16 vCPUs (AMD EPYC).", "Together these used 95 vCPU-minutes."]}}